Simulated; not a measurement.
{"material": "amorphous SiO₂/largely crystalline HfO₂ with an oxide layer of Tl, at 3.6×10¹⁴ cations/cm²", "family": "thinner and thicker dipole layers between amorphous silica and largely crystalline hafnia", "design": {"dopant": "Tl", "codopant": null, "share": 50, "cations": 4}, "added_cations_1e14_per_cm2": {"Tl": 3.63}, "method": "Learned potentials made this structure. NEP89 quenched the two films, and PET-MAD relaxed them, and then, with every mass set to 25 u, melted the middle of the stack at 5000 K, held it at 3200 K for 4.5 ps, cooled it to 1400 K in 9 ps and then to 100 K, and relaxed it. r²SCAN at 500 eV (PAW, Γ point, dipole correction) then relaxed it for up to 12 steps, towards 0.12 eV/Å. Atoms tagged 0 stayed where the potentials put them, and those tagged 2 moved as one body. The undoped stacks' and crystalline oxides' values were calculated beforehand in the DFT code, with the same PAW files. A threshold shift is the vacuum step of a blank, which is the same stack with a layer of HfO₂, less this stack's. The blank's layer has as many cations as this one. What HSE06 adds to the blank is taken from a blank with eight. No cell was tested for whether bonds still join the silica to the hafnia.", "check_against_measurements": "At this dose the method failed its check. With La, Al and Y, mean shifts from the blank were 0.165 V off, where predicting no shift gives 0.166, though the three came out in the measured order. From the stack with no layer, which wasn't the check's zero, they were 0.05 V off. The measured values were interpolated or scaled from other doses, and the other elements and quantities are unchecked at this one. No measured shift was compared for Tl.", "limits": "There is no silicon channel, gate metal or fixed charge, and the layer was put at the interface by hand. The potentials have no explicit long-range electrostatics. PET-MAD's energies favour large dipoles more than r²SCAN's do, so it probably exaggerates differences between layers. The slab's free faces can set its gap. The melt's height is fixed by an assumed volume for each oxide, which the added thickness mostly repeats.", "note": "This is one small glass. Its step scatters from glass to glass by 0.6 to 1.2 V, depending on the layer, so only the mean of many is a prediction. A state's shares are as the DFT code divides it among the atoms, and another division would give other shares.", "zero_of_the_shifts": "The blank only adds HfO₂ to HfO₂, which should shift nothing, yet its vacuum step lies 0.21 ± 0.05 V from that of the stack with no layer, for an unknown cause. So the zero of these shifts is unsure by about that much, and those from the blank were mostly more negative than the measured ones.", "threshold_shift_of_all_cells_V": {"mean": -0.675, "standard_error": 0.078, "cells": 127, "mean_from_the_stack_with_no_layer": -0.463}, "r2SCAN": {"vacuum_step_hafnia_less_silica_eV": -2.67, "slab_gap_eV": 2.896, "highest_filled_state_shares": {"O": 0.64, "Si": 0.03, "Hf": 0.01, "Tl": 0.32}, "lowest_empty_state_shares": {"O": 0.4, "Si": 0.0, "Hf": 0.6, "Tl": 0.0}, "threshold_shift_V": 1.442, "largest_force_left_eV_per_angstrom": 0.384, "dopants": {"Tl": {"effective_coordination_number": 3.27, "oxygen_bond_angstrom": 2.541, "share_of_its_oxygens_on_Si": 1.0, "share_of_its_oxygens_on_Hf": 0.14}}, "Si_O_Si_bridges": 44, "oxygens_on_one_Si": 9, "O_O_bonds": 0}, "structure_from_the_learned_potentials": {"cell_angstrom": [10.5, 10.5, 28.0], "elements": "O Si Si O O O Si O O O O Si O Si Si O Si Si O O O Si Si O O O O O O O O O Si O O O Si Si O O O Si O O O O Si O Si O Si O O O O Si O O Si Si O O Si Si O O Si O Si O O O Hf O O Hf O O Hf O O O Hf Hf Hf O O Hf O O Hf O O Hf O O O Hf O O O O O O Hf Hf O O O O O O O O O O O Hf Hf O O O O O O Hf Hf O O Hf O O Hf Hf Hf O O O O Hf O Hf Hf Hf Tl O Tl Tl Tl O", "tags": "110111100111101011111011101101111001010000000011000001100111110010010000122122112221122122111222111111122111211212221221112122122211222221111221111111", "positions_angstrom": [[3.412, 3.42, 11.47], [1.547, 7.957, 9.529], [0.545, 3.571, 8.99], [1.524, 2.659, 9.841], [10.383, 4.661, 10.065], [8.27, 2.315, 11.785], [5.705, 1.283, 15.079], [4.433, 6.752, 5.403], [5.133, 9.379, 5.899], [8.739, 9.258, 10.892], [4.862, 5.479, 9.646], [9.689, 5.999, 10.797], [0.923, 3.348, 12.465], [8.955, 9.348, 7.039], [5.073, 10.419, 12.547], [5.259, 4.156, 5.459], [9.524, 8.684, 12.211], [8.853, 8.254, 15.034], [0.425, 9.512, 12.409], [5.251, 2.052, 10.068], [8.587, 4.984, 11.886], [8.358, 6.497, 8.293], [1.116, 10.403, 11.206], [6.041, 3.754, 12.044], [4.667, 1.491, 12.533], [4.256, 7.725, 7.84], [8.485, 6.574, 9.88], [9.697, 7.06, 12.195], [6.817, 6.023, 8.217], [5.976, 0.102, 14.01], [8.701, 9.014, 13.597], [4.096, 9.234, 12.869], [5.946, 0.636, 9.645], [9.848, 2.943, 8.015], [9.446, 10.3, 8.253], [7.325, 8.867, 18.691], [4.066, 5.213, 5.837], [4.872, 2.725, 11.524], [5.896, 3.523, 7.869], [5.955, 1.586, 5.944], [10.474, 4.151, 5.726], [6.244, 3.152, 6.323], [1.408, 8.662, 8.076], [2.59, 8.597, 5.836], [10.284, 9.016, 6.114], [8.441, 7.936, 7.613], [7.629, 3.708, 11.427], [10.363, 0.617, 10.435], [6.064, 0.06, 6.557], [7.864, 3.404, 6.137], [1.165, 8.214, 6.543], [2.559, 4.74, 5.389], [1.379, 4.453, 7.892], [7.566, 0.731, 9.581], [2.061, 1.069, 11.752], [1.242, 4.994, 6.341], [0.971, 6.608, 6.372], [2.689, 6.798, 9.593], [1.94, 2.698, 11.445], [8.988, 0.001, 9.81], [5.669, 10.178, 10.983], [7.249, 4.07, 9.882], [9.262, 3.897, 6.801], [3.867, 6.323, 8.63], [1.968, 9.256, 10.427], [5.434, 0.229, 8.057], [4.122, 8.143, 6.242], [0.298, 7.174, 10.088], [6.134, 4.733, 8.93], [9.126, 5.378, 7.443], [7.634, 10.082, 6.4], [3.843, 5.244, 7.436], [3.547, 2.067, 17.029], [5.594, 7.566, 20.794], [5.593, 10.289, 20.601], [0.336, 2.21, 17.431], [9.094, 7.566, 20.793], [7.346, 5.08, 22.555], [0.538, 7.353, 17.079], [7.314, 6.154, 18.936], [9.096, 10.289, 20.601], [0.343, 2.639, 22.605], [9.094, 3.787, 22.182], [9.124, 4.879, 18.463], [7.624, 2.147, 17.088], [3.843, 5.08, 22.556], [9.092, 2.315, 20.793], [3.86, 7.476, 17.41], [3.843, 7.888, 22.608], [7.344, 2.638, 22.611], [9.008, 10.002, 18.428], [1.923, 0.842, 16.96], [10.397, 7.763, 15.221], [9.095, 9.036, 22.184], [0.345, 7.888, 22.607], [0.345, 10.331, 22.558], [9.233, 0.936, 16.996], [2.101, 4.767, 18.454], [2.25, 8.618, 16.913], [5.48, 8.639, 16.932], [2.19, 6.115, 16.938], [8.547, 9.009, 16.497], [9.138, 6.389, 17.187], [0.343, 5.081, 22.556], [2.095, 3.786, 22.182], [7.21, 7.407, 17.137], [3.81, 6.144, 18.983], [3.854, 8.886, 18.859], [7.344, 10.329, 22.558], [3.84, 0.908, 18.786], [6.957, 2.317, 15.225], [9.096, 5.04, 20.598], [7.632, 7.178, 15.128], [2.095, 10.289, 20.601], [5.595, 5.04, 20.599], [5.595, 2.315, 20.795], [7.348, 0.933, 18.86], [5.595, 3.787, 22.182], [7.344, 6.451, 21.082], [7.176, 3.684, 18.308], [4.04, 3.651, 18.243], [0.458, 6.136, 18.895], [2.095, 2.314, 20.793], [5.732, 0.88, 16.797], [3.844, 2.639, 22.608], [3.844, 1.2, 21.084], [5.6, 4.894, 18.548], [7.345, 7.888, 22.609], [2.093, 5.04, 20.599], [2.094, 9.036, 22.183], [0.362, 3.645, 18.849], [0.224, 8.882, 18.412], [0.343, 6.45, 21.081], [5.595, 9.036, 22.184], [0.343, 1.2, 21.083], [2.094, 7.566, 20.791], [3.844, 10.33, 22.559], [5.507, 6.115, 16.973], [1.952, 3.36, 16.88], [2.066, 9.988, 18.471], [0.352, 0.881, 18.991], [7.343, 1.2, 21.084], [3.844, 6.451, 21.081], [5.603, 10.047, 18.449], [2.622, 7.564, 12.895], [4.256, 2.013, 15.194], [0.068, 4.982, 13.966], [6.626, 6.788, 12.524], [9.644, 1.796, 13.509], [9.252, 3.463, 16.914]]}, "structure_after_r2SCAN": {"cell_angstrom": [10.5, 10.5, 28.0], "elements": "O Si Si O O O Si O O O O Si O Si Si O Si Si O O O Si Si O O O O O O O O O Si O O O Si Si O O O Si O O O O Si O Si O Si O O O O Si O O Si Si O O Si Si O O Si O Si O O O Hf O O Hf O O Hf O O O Hf Hf Hf O O Hf O O Hf O O Hf O O O Hf O O O O O O Hf Hf O O O O O O O O O O O Hf Hf O O O O O O Hf Hf O O Hf O O Hf Hf Hf O O O O Hf O Hf Hf Hf Tl O Tl Tl Tl O", "tags": "110111100111101011111011101101111001010000000011000001100111110010010000122122112221122122111222111111122111211212221221112122122211222221111221111111", "positions_angstrom": [[3.458, 3.233, 11.548], [1.48, 7.857, 9.46], [0.545, 3.571, 8.99], [1.558, 2.652, 9.813], [10.355, 4.561, 10.116], [8.303, 2.318, 11.796], [5.508, 0.71, 14.762], [4.433, 6.752, 5.403], [5.133, 9.379, 5.899], [8.796, 9.134, 10.81], [4.868, 5.488, 9.657], [9.692, 5.948, 10.698], [0.942, 3.182, 12.453], [8.955, 9.348, 7.039], [4.9, 10.158, 12.322], [5.259, 4.156, 5.459], [9.545, 8.549, 12.134], [8.653, 7.755, 14.767], [0.319, 9.523, 12.494], [5.282, 1.958, 10.096], [8.555, 4.999, 11.88], [8.358, 6.497, 8.293], [1.062, 10.319, 11.242], [6.048, 3.687, 12.072], [4.913, 1.305, 12.547], [4.256, 7.725, 7.84], [8.394, 6.524, 9.909], [9.99, 6.981, 12.028], [6.817, 6.023, 8.217], [5.758, -0.565, 13.79], [8.551, 8.658, 13.427], [3.635, 9.238, 12.495], [5.934, 0.548, 9.613], [9.848, 2.943, 8.015], [9.446, 10.3, 8.253], [7.116, 8.143, 18.386], [4.066, 5.213, 5.837], [4.937, 2.596, 11.561], [5.896, 3.523, 7.869], [5.955, 1.586, 5.944], [10.474, 4.151, 5.726], [6.244, 3.152, 6.323], [1.408, 8.662, 8.076], [2.59, 8.597, 5.836], [10.284, 9.016, 6.114], [8.441, 7.936, 7.613], [7.628, 3.69, 11.44], [10.328, 0.593, 10.486], [6.064, 0.06, 6.557], [7.864, 3.404, 6.137], [1.165, 8.214, 6.543], [2.559, 4.74, 5.389], [1.379, 4.453, 7.892], [7.551, 0.645, 9.654], [2.1, 0.95, 11.671], [1.242, 4.994, 6.341], [0.971, 6.608, 6.372], [2.684, 6.772, 9.605], [1.96, 2.582, 11.412], [8.993, -0.052, 9.805], [5.547, 9.965, 10.807], [7.216, 4.054, 9.907], [9.262, 3.897, 6.801], [3.867, 6.323, 8.63], [1.745, 9.073, 10.491], [5.434, 0.229, 8.057], [4.122, 8.143, 6.242], [0.182, 6.998, 9.701], [6.134, 4.733, 8.93], [9.126, 5.378, 7.443], [7.634, 10.082, 6.4], [3.843, 5.244, 7.436], [3.353, 1.376, 16.744], [5.405, 6.821, 20.456], [5.403, 9.544, 20.263], [0.144, 1.518, 17.093], [8.904, 6.82, 20.455], [7.156, 4.334, 22.217], [0.35, 6.661, 16.753], [7.126, 5.444, 18.602], [8.907, 9.544, 20.263], [0.154, 1.893, 22.267], [8.904, 3.041, 21.844], [8.928, 4.185, 18.12], [7.429, 1.457, 16.783], [3.653, 4.335, 22.218], [8.902, 1.57, 20.455], [3.672, 6.774, 17.066], [3.653, 7.143, 22.27], [7.154, 1.893, 22.273], [8.806, 9.307, 18.105], [1.744, 0.139, 16.644], [10.198, 7.289, 14.976], [8.906, 8.29, 21.846], [0.155, 7.142, 22.269], [0.155, 9.585, 22.22], [9.038, 0.257, 16.686], [1.912, 4.06, 18.111], [2.06, 7.919, 16.588], [5.282, 7.957, 16.585], [1.999, 5.416, 16.611], [8.285, 8.409, 16.244], [8.939, 5.714, 16.851], [0.153, 4.335, 22.218], [1.905, 3.04, 21.844], [7.01, 6.724, 16.79], [3.627, 5.441, 18.645], [3.667, 8.168, 18.519], [7.154, 9.583, 22.22], [3.656, 0.186, 18.477], [6.786, 1.699, 14.93], [8.906, 4.294, 20.26], [7.477, 6.636, 14.787], [1.905, 9.543, 20.263], [5.405, 4.295, 20.262], [5.405, 1.57, 20.457], [7.152, 0.212, 18.539], [5.405, 3.041, 21.844], [7.154, 5.706, 20.744], [6.977, 2.978, 18.006], [3.849, 2.951, 17.948], [0.257, 5.424, 18.56], [1.905, 1.569, 20.455], [5.545, 0.224, 16.477], [3.654, 1.894, 22.27], [3.654, 0.454, 20.746], [5.411, 4.196, 18.208], [7.155, 7.142, 22.272], [1.903, 4.294, 20.261], [1.904, 8.29, 21.845], [0.168, 2.936, 18.525], [0.026, 8.176, 18.078], [0.153, 5.705, 20.743], [5.405, 8.291, 21.846], [0.153, 0.454, 20.745], [1.904, 6.821, 20.453], [3.654, 9.584, 22.221], [5.33, 5.422, 16.636], [1.769, 2.664, 16.581], [1.869, 9.279, 18.128], [0.165, 0.169, 18.658], [7.153, 0.455, 20.746], [3.654, 5.706, 20.744], [5.415, 9.335, 18.104], [2.476, 7.389, 12.954], [4.07, 1.441, 14.94], [-0.271, 4.639, 13.833], [6.404, 6.704, 12.028], [9.62, 1.545, 13.443], [9.051, 2.784, 16.607]]}, "run_times": ["melt and quench of 2 cells with the learned potential PET-MAD, 64 runs (150 atoms): 1,851 to 4,333 s each on 4 vCPUs (AMD EPYC, Intel Xeon).", "r²SCAN relaxation, 127 runs (150 atoms): 107 to 1,980 s each on 16 vCPUs (AMD EPYC, Intel Xeon).", "HSE06 single point, 4 runs (150 atoms): 478 to 861 s each on 16 vCPUs (AMD EPYC, Intel Xeon)."]}